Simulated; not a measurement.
{"material": "amorphous Ga₄₃Sn₄₀Zn₁₇ oxide", "nominal_atomic_percent": {"Ga": 16.44, "O": 61.76, "Sn": 15.3, "Zn": 6.5}, "how_its_cells_were_made": "The learned potential PET-MAD-S 1.6 cooled 6 melts of about 98 atoms (starting temperature 3300 to 3500 K) at 72 to 77 K/ps, with its pressure corrected to DFT's, to 45% of their starting temperature, and then to 300 K in a few ps. VASP, in r²SCAN+rVV10 without spin, then relaxed each glass's atoms and volume at 0 K. Springs kept the hot anions from pairing. So fast a quench leaves more disorder than a real glass has, and the composition may really crystallise or unmix.", "cells": 6, "density": {"method": "The volume that VASP's r²SCAN+rVV10 gave after the learned potential's quench.", "known_error": "It was 4% from the measured density (root mean square) in 45 oxide glasses and dense films.", "g_per_cm3": 5.95}, "thermal_conductivity": {"method": "Calculated by the harmonic theory of Allen and Feldman, in r²SCAN+rVV10 without spin, by our plane-wave PAW DFT code. That relaxed each cell's atoms again at its volume, to 0.003 eV/Å, and found its force constants by perturbation theory, at 500 eV and Γ. They were interpolated to 4×4×4 wavevectors, with the long-ranged forces of the Born charges. A mode's diffusivity sums its couplings to the others by the heat flux, and we gave that sum's delta function a Gaussian's standard deviation of 1.1 meV, which is four spacings of the lower half of the modes. The modes have Bose–Einstein statistics, and the structure is frozen at every temperature. Anharmonicity, the long free paths of sound waves, any electrons' heat and a film's interfaces are left out.", "known_error": "It usually reads low, and it failed its check on films. For about 55 bulk oxide glasses at room temperature, it gave a median 0.8 of the measured value, and 0.65 to 1.1 for eight in ten. About a quarter of those were measured as diffusivities, which we multiplied by our own heat capacities. For 19 oxide and nitride films the median was 0.8 too, but that range was 0.5 to 1.6, and it predicted the changes between one laboratory's films no better than assuming none. In–Zn and In–Ga–Zn oxides read 0.45 to 0.75, and no oxide of Hf or Zr could be checked. Other temperatures are nearly unchecked, and the cold values can be much lower still, as Si₃N₄'s was at 100 K.", "numerical_tests": "In tests on three to fourteen oxide cells each, other k-points, a higher cutoff or HSE06 moved the value at 300 K by under 2%. Twice the atoms moved Al₂O₃'s by 2%, and SiO₂'s by −1 ± 8%. VASP's force constants, with our own sum, agreed within 3% in two cells.", "at_300_k_w_per_m_k": 0.822, "its_standard_error_over_the_cells": 0.02, "by_cell_at_300_k_w_per_m_k": {"1": 0.807, "2": 0.747, "3": 0.886, "4": 0.875, "5": 0.812, "6": 0.805}, "thermal_diffusivity_at_300_k_mm2_per_s": 0.321, "by_temperature_w_per_m_k": {"100 K": 0.452, "150 K": 0.601, "200 K": 0.702, "250 K": 0.772, "300 K": 0.822, "400 K": 0.883, "500 K": 0.917, "600 K": 0.937}}, "minimum_thermal_conductivity": {"method": "Cahill and Pohl's formula, for comparison, with the speeds of sound from Voigt's averages of VASP's r²SCAN+rVV10 elastic constants. For those a learned potential proposed how the ions follow a strain.", "known_error": "For about 75 oxides and nitrides, the value at 300 K was a median 1.0 times the measured one, and 0.7 to 1.6 for eight in ten. Such cells' Young's moduli average about a fifth under the measured ones, so the speeds are probably a tenth low.", "longitudinal_and_transverse_speeds_km_per_s": [5.35, 2.76], "at_300_k_w_per_m_k": 1.0, "at_high_temperature_w_per_m_k": 1.1}, "thermodynamics": {"method": "Our harmonic sums over the same r²SCAN+rVV10 modes of our DFT code, at constant volume.", "known_error": "They weren't checked against measurements. They leave out anharmonicity, expansion, the glass transition and the configurational entropy.", "heat_capacity_j_per_g_k": {"100 K": 0.181, "150 K": 0.27, "200 K": 0.339, "250 K": 0.391, "300 K": 0.43, "400 K": 0.479, "500 K": 0.508, "600 K": 0.525}, "vibrational_entropy_at_300_k_j_per_k_and_mole_of_atoms": 19.9, "zero_point_energy_mev_per_atom": 68.4}, "vibrations": {"method": "Our sums over the same harmonic r²SCAN+rVV10 modes and Allen–Feldman diffusivities of our DFT code, with the cells pooled. A participation ratio is 1 where all atoms share a mode's energy equally.", "known_error": "They weren't checked against measurements. In four cells of various glasses, VASP's wavenumbers agreed within about 5 cm⁻¹ (root mean square). So small a cell describes the lowest band poorly, and overstates a localised mode's participation ratio.", "columns": ["per cent of the modes", "their mean diffusivity in mm²/s", "per cent of the conductivity at 300 K", "their mean participation ratio at Γ", "per cent of the infrared intensity at Γ, by the Born charges of every cell"], "by_wavenumber_per_cm": {"0 to 50": [1.3, 1.038, 5.7, 0.18, 0.2], "50 to 100": [7.3, 0.512, 15.2, 0.28, 1.1], "100 to 150": [10.4, 0.427, 17.8, 0.33, 2.0], "150 to 200": [9.8, 0.395, 15.1, 0.39, 4.1], "200 to 250": [9.1, 0.338, 11.6, 0.41, 6.1], "250 to 300": [8.4, 0.285, 8.6, 0.4, 7.0], "300 to 350": [6.9, 0.21, 4.9, 0.35, 7.9], "350 to 400": [5.2, 0.186, 3.1, 0.28, 6.8], "400 to 450": [5.2, 0.193, 2.9, 0.22, 11.0], "450 to 500": [6.0, 0.22, 3.6, 0.24, 12.9], "500 to 550": [5.8, 0.244, 3.5, 0.25, 12.3], "550 to 600": [5.5, 0.223, 2.8, 0.24, 8.9], "600 to 650": [5.4, 0.194, 2.1, 0.2, 6.8], "650 to 700": [4.9, 0.182, 1.6, 0.18, 5.7], "700 to 750": [4.3, 0.137, 1.0, 0.14, 3.4], "750 to 800": [3.5, 0.089, 0.5, 0.08, 2.8], "800 to 850": [0.9, 0.032, 0.0, 0.03, 0.8], "850 to 900": [0.2, 0.006, 0.0, 0.02, 0.1]}}, "dielectric_response": {"method": "Perturbation theory in r²SCAN+rVV10 by our DFT code, on a shifted 2×2×2 mesh, with the ions' part from the harmonic modes at Γ. One soft mode can dominate that part in a cell, so these are medians over every cell.", "known_error": "These weren't themselves checked against measurements. In 356 oxide cells both constants were a median 2% above those of a method in VASP, whose static constant erred by about 25% against measured oxides. That one was 1.6 to 1.8 times too high for five of nine films with much La or Zr, and only 0.4 to 0.6 of the four highest measured constants, those of Nb₂O₅, SrTa₂O₆, LaLuO₃ and a bismuth borate.", "electronic_dielectric_constant": 3.98, "static_dielectric_constant": 14.7, "mean_born_charges_e": {"Ga": 3.03, "O": -2.03, "Sn": 4.02, "Zn": 2.22}}, "run_times": ["r²SCAN+rVV10 relaxation, perturbation theory with a field and Allen–Feldman sums in our DFT code, 6 runs (97 to 99 atoms): 541 to 681 s each on 16 vCPUs (AMD EPYC)."]}